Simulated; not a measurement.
{"formula": "BeZnSi2P4", "space_group": "I-4", "property": "large polarons", "method": {"name": "r²SCAN, by Fröhlich's model and Feynman's solution of it, from the band masses, the Born charges and the vibrations at Γ", "program": "dft", "known_error": "In our tests on six simple semiconductors and halides, the electrons' coupling lay within 20% of the value that follows from measurements in five (listed by Devreese, arXiv:cond-mat/0004497) and was half of it in CuCl (whose measured phonon we took from memory), and holes, edges of d or f bands and compounds of Pb, Bi or Po weren't tested."}, "notes": ["Masses are in electron masses, at the polar phonons' energy from each band edge, and α is the Fröhlich coupling. The model leaves out short-range forces, which can trap a carrier whatever its α.", "Here k is in the reciprocal vectors of the cell that is given.", "The remaining notes are on the crystal's structure and ground state.", "The gap in r²SCAN is typically 20 to 30% too narrow, by our tests."], "structure": {"cell": {"a": 5.242, "c": 10.356}, "sites": [["Be", "2a", 0, 0, 0], ["Zn", "2c", 0, 0.5, 0.25], ["Si", "2b", 0, 0, 0.5], ["Si", "2d", 0, 0.5, 0.75], ["P", "8g", 0.2372, 0.2519, 0.8803]], "relaxed_in": "r²SCAN", "starting_structure": "a calculated one from the Open Quantum Materials Database"}, "values": {"electron_frohlich_coupling": null, "electron_polaron_binding_meV": null, "electron_polaron_mass_m_e": null, "hole_frohlich_coupling": 0.183, "hole_polaron_binding_meV": 11, "hole_polaron_mass_m_e": 0.48, "mean_longitudinal_polar_phonon_meV": 59}, "ground_state": {"method": "r²SCAN", "program": "dft", "energy_above_hull_meV_per_atom": 10, "magnetic_order": "none"}, "notes_on_the_results": {"notes": ["ε∞ is 9.13 and ε₀ is 10.6, and 1/ε∞ − 1/ε₀, as a mean over directions, is 0.0149. The longitudinal polar modes that screen most lie between 39 and 71 meV.", "Electrons, at a point near k = (0.11, 0, 1): the conductivity mass is 0.36, and α uses ⟨√m⟩² = 0.35. Summed over the polar modes, α is 0.14, and with a mean phonon of 59 meV the length √(ħ/2mω) is 13.5 Å. The polaron is bound by 8.1 meV, and its mass is 0.36. By direction and band, the masses run from about 0.25 to 0.80 or more, so one mass stands for them only roughly. None of these numbers for the electrons counts as a value, since in r²SCAN another valley at Γ, or a flat stretch of the band, lies within 0.05 eV of their edge, and the model leaves that out.", "Holes, at Γ: the conductivity mass is 0.46, and α uses ⟨√m⟩² = 0.64, over 3 bands. Summed over the polar modes, α is 0.18, and with a mean phonon of 59 meV the length √(ħ/2mω) is 10.0 Å. The polaron is bound by 10.9 meV, and its mass is 0.48. By direction and band, the masses run from about 0.17 to 3.8 or more, so one mass stands for them only roughly.", "Each band within 0.12 eV of an edge is calculated out to 0.4 Å⁻¹ from it, and interpolated smoothly between the calculated directions. The conductivity mass is from the carriers' mean squared speed in those bands, by Boltzmann's weights. Their kT is set to two fifths of the phonons' energy, so that a parabolic band's current would be carried at that energy.", "For the coupling and the range of masses, a band is taken as a parabola in each direction, which understates α and the polaron's mass where it flattens further out. Where it doesn't reach the phonons' energy, the parabola is fitted where it comes nearest to that, and is rough. In the coupling, a split-off band counts by its Boltzmann factor at 300 K, or is left out if it's over 0.04 eV away and flat in some direction. A polaron's mass is the conductivity mass times the factor that Feynman's whole solution gives for the ellipsoid that best fits its band."]}, "run_times": {"this_property": ["r²SCAN DFPT Γ-point phonons, permittivity and Born charges with their ground state (8 atoms, 5×5×5 k-mesh, further k-points of its own for the field's response): 15 s on 16 vCPUs (AMD EPYC).", "r²SCAN single point with band energies, 7 runs (8 atoms, 75 k-points): from 6 s (bands at 1 k-point) to 37 s (bands at 169 k-points) on 4 vCPUs, summing to 90 s.", "Together these used 10 vCPU-minutes."]}}